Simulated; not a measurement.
{"film": "hydrogenated amorphous silicon nitride (SiN:H) with 20% H", "guest": "Bi", "method": "Plane-wave PAW DFT in our DFT code, at Γ, in fixed periodic cells with one added atom of the guest. Many starts were proposed by a learned potential, and r²SCAN found every structure here, with a cutoff of 330 eV, coarse grids and a held total spin. Energies are single points at those structures, with a free spin and the program's search for lower electronic states, in r²SCAN, r²SCAN+rVV10 and PBEsol at 570 eV, and in HSE06 and DD-PBE0 at 510 eV. (The cutoffs are smooth, and the program's warnings quote their upper ends, 10% higher.) Another method may prefer another site, spin or path than r²SCAN's. DD-PBE0 is PBE0 with 1/ε∞ of exact exchange, here 0.28. A full shell with a wide gap was tested for a magnetic state only in r²SCAN. There is no spin–orbit coupling, and no thermal or zero-point term. A cell's highest filled and lowest empty Kohn–Sham levels are given where they lie at the guest, shifted for its images, which can put them outside the gap.", "cells": "The film is modelled by 5 periodic cells, with no surface, which were chosen from 12 for a low energy and a wide gap. Each was built from chosen groups, with no dangling bond, by Wooten, Winer and Weaire's bond switching on our own rough springs, at a chosen 2.5 g/cm³, so its chemistry is assumed, and a deposited film has more defects. The learned potential PET-MAD-S 1.6 then relaxed each, with or without a brief anneal, and kept whichever of 40 or more local disturbances lowered it, and r²SCAN+rVV10 relaxed it to zero stress. This record uses 4 of them. Once relaxed, the fourth has one twofold N.", "check_against_measurements": "We found no measured energy of solution or charge level to check these against. Ten ions' bonds in silica, two silicate glasses and As₂Se₃ were a mean of 3.7% from those in X-ray absorption, and mostly too long, which missed our mark of 3%. The measured ions have compensating charges nearby, which these lack, and six are in a glass of another composition.", "known_errors": "Cells scatter by a median 0.14 eV, and in 10 trials another seed's first search moved the stablest energy by a mean of 0.15 eV (each about 6% of a typical one), and at worst by 0.65 eV. In cells four times as large, 9 energies at charge +1 moved by a mean of 0.02 eV (about 1%), 16 at +2 by 0.10 eV (2%), and 10 at higher charges by 0.25 eV (5%), and at worst by 0.53 eV. About a tenth of charged sites have a potential that is centred away from the guest, and can be further off. VASP's r²SCAN, at the same structures, differed from 21 energies of solution by a mean of 0.04 eV (1.5%). A search twice as hard found a site over 0.1 eV lower for 16 of 81 charges, and ended that much higher for 3. Real films have rarer and deeper sites, and other defects, than a few small cells do, and their density may differ.", "film_alone": {"atoms_in_a_cell": {"Si": 44, "N": 62, "H": 26}, "density_g_per_cm3": 2.55, "r²SCAN_permittivity_at_Γ_as_a_median_of_three_cells": {"static": 6.71, "optical": 3.53}, "gap_at_Γ_eV": {"r²SCAN": 4.3, "r²SCAN+rVV10": 4.19, "PBEsol": 3.71, "HSE06": 5.17, "DD-PBE0": 6.19}, "flaws_summed_over_these_cells": {"N with 4 bonds": 1, "N with 2 bonds": 1}}, "definitions": "An energy of solution is that of moving one atom from its own crystal (rhombohedral Bi, relaxed in each semilocal method on a dense mesh), or from the vacuum, to the lowest site found in a cell. Any electrons go to or from the middle of that method's gap. A real contact sets another Fermi level, and each eV higher adds the charge × 1 eV, so a negative energy needn't mean that the metal dissolves. A charge is the whole cell's, and needn't be the guest's oxidation state. Its images are corrected by Kumagai and Oba's scheme. Charges from −1 to +4 were tried. A learned potential relaxed over 100 starts in a cell, in its voids and its bonds, and at each charge r²SCAN relaxed the lowest few and some others. The guest replaces no atom, so a slow reaction with the film could end lower. A charge has values only if r²SCAN leaves no loose electron, hole or spin in the film in at least half of the cells, though the film's own bonds may take up or give a pair of electrons. A level under 0 or over the gap lies in a band. Two of the film's atoms count as bonded up to 0.33 Å over their covalent radii's sum, unless both are Si, Ge, B or P and they share two or more N, O or C neighbours. A bond is listed as broken or made only if their distance also changes by over 0.5 Å, and a metal's contacts with metals, Si or Ge aren't listed.", "stablest_charge_at_mid-gap": {"r²SCAN": "0", "r²SCAN+rVV10": "0", "PBEsol": "−1", "HSE06": "0", "DD-PBE0": "0"}, "its_mean_energy_of_solution_eV": {"from_its_crystal": {"r²SCAN": 2.01, "r²SCAN+rVV10": 1.77, "PBEsol": 2.1}, "from_the_free_atom": {"r²SCAN": -0.27, "r²SCAN+rVV10": -0.77, "PBEsol": -0.8, "HSE06": -0.07, "DD-PBE0": -0.07}}, "references'_moments_μB": {"the_free_atom": 3.0}, "mean_charge_levels_over_the_valence_edge_eV": {"r²SCAN": {"+3/+2": 0.41, "+2/+1": 0.95, "+1/0": 1.53, "0/−1": 2.21}, "r²SCAN+rVV10": {"+3/+2": 0.4, "+2/+1": 0.95, "+1/0": 1.54, "0/−1": 2.2}, "PBEsol": {"+3/+2": 0.43, "+2/+1": 0.77, "+1/0": 1.65, "0/−1": 1.8}, "HSE06": {"+3/+2": 1.02, "+2/+1": 1.58, "+1/0": 2.18, "0/−1": 2.8}, "DD-PBE0": {"+3/+2": 1.52, "+2/+1": 2.12, "+1/0": 2.71, "0/−1": 3.34}}, "methods_agree_on": {"the_stablest_charge": false, "the_sign_from_its_crystal": true, "the_sign_from_the_free_atom": true}, "by_charge": {"−1": {"mean_from_its_crystal_eV": {"r²SCAN": 2.07, "r²SCAN+rVV10": 1.88, "PBEsol": 2.1}, "mean_from_the_free_atom_eV": {"r²SCAN": -0.21, "r²SCAN+rVV10": -0.67, "PBEsol": -0.8, "HSE06": 0.14, "DD-PBE0": 0.18}, "r²SCAN_lowest_sites": {"cell 1": {"from_its_crystal_eV": 2.28, "charge_correction_in_that_eV": 0.29, "film's_bonds_changed": {"broken": {"Si–H": 1}}, "neighbours_Å": "H 1.81, Si 2.59", "guest's_Bader_charge_e": -0.09, "cell's_moment_μB": 0, "atoms_within_3.6_Å_of_the_guest_xyz": "H 0.35 1.52 0.91; H -0.93 2.05 -1.07; Si 2.38 -0.97 0.26; H -1.84 0.84 1.74; H -0.87 -2.78 -0.31; H 2.31 1.64 -0.82; H -0.18 -1.82 2.33; N 0.01 -3.08 -0.72; N -1.87 2.43 -0.93; H 2.08 -0.22 2.45; H -3.34 0.01 -0.24; H -2.66 -2.01 -0.52; N 2.02 -2.45 1.19; H 0.34 0.10 -3.40; H 2.15 1.00 -2.50; N 2.86 -1.42 -1.40; N -2.61 1.51 1.75"}, "cell 2": {"from_its_crystal_eV": 1.56, "charge_correction_in_that_eV": 0.28, "film's_bonds_changed": {"broken": {"Si–H": 1, "Si–N": 1}, "made": {"N–H": 1}}, "neighbours_Å": "Si 2.54, Si 2.58", "guest's_Bader_charge_e": -0.49, "cell's_moment_μB": 0, "highest_filled_level": {"over_the_film's_valence_edge_eV": 2.18, "share_on_the_guest": 0.43}, "atoms_within_3.6_Å_of_the_guest_xyz": "H 0.72 -0.22 2.38; H 2.52 0.20 -0.08; Si -0.44 -2.20 -1.19; Si -0.49 1.24 -2.21; H -2.81 0.32 -0.28; H 1.06 2.47 1.00; H -1.55 2.15 1.23; H 0.86 -3.01 0.51; N 0.18 -3.42 -0.12; N 1.06 -0.33 3.34; N -2.12 -2.37 -1.54; N -1.83 2.95 0.68; N 3.52 0.39 0.11; N 0.21 -2.17 -2.83"}, "cell 3": {"from_its_crystal_eV": 2.64, "charge_correction_in_that_eV": 0.28, "film's_bonds_changed": {"broken": {"Si–N": 2}, "made": {"Si–N": 1}}, "neighbours_Å": "N 2.42, N 2.53, Si 2.64", "guest's_Bader_charge_e": 0.12, "cell's_moment_μB": 0, "highest_filled_level": {"over_the_film's_valence_edge_eV": 2.44, "share_on_the_guest": 0.5}, "atoms_within_3.6_Å_of_the_guest_xyz": "N -0.75 0.86 -2.13; N 1.71 -0.18 1.86; Si 2.16 0.90 -1.24; H -0.87 0.05 2.59; H 2.08 -1.04 1.46; H -1.56 0.31 -2.40; H 0.03 -2.90 -0.45; H -2.61 1.59 0.36; H -0.43 2.36 1.98; Si -1.47 2.34 -1.49; H -2.38 -1.01 1.84; N -2.82 1.70 -0.62; Si 2.85 1.15 1.44; N -0.33 0.34 3.39; N 2.91 1.99 -0.09; Si 0.42 0.69 -3.44"}, "cell 4": {"from_its_crystal_eV": 1.79, "charge_correction_in_that_eV": 0.21, "film's_bonds_changed": {"broken": {"Si–N": 1}}, "neighbours_Å": "Si 2.71", "guest's_Bader_charge_e": -0.05, "cell's_moment_μB": 2.0, "guest's_Hirshfeld_moment_μB": 1.5, "highest_filled_level": {"over_the_film's_valence_edge_eV": 0.9, "share_on_the_guest": 0.54}, "lowest_empty_level": {"over_the_film's_valence_edge_eV": 2.4, "share_on_the_guest": 0.52}, "atoms_within_3.6_Å_of_the_guest_xyz": "H 1.15 2.35 -0.57; Si -1.65 0.61 -2.06; H 2.38 -0.57 -1.70; H 0.87 2.50 1.52; H -2.39 -0.66 -2.17; H -2.42 -2.37 0.40; H -1.01 -2.20 -2.45; H -0.27 -2.96 1.82; N -2.69 1.84 -1.39"}}}, "0": {"mean_from_its_crystal_eV": {"r²SCAN": 2.01, "r²SCAN+rVV10": 1.77, "PBEsol": 2.15}, "mean_from_the_free_atom_eV": {"r²SCAN": -0.27, "r²SCAN+rVV10": -0.77, "PBEsol": -0.75, "HSE06": -0.07, "DD-PBE0": -0.07}, "r²SCAN_lowest_sites": {"cell 1": {"from_its_crystal_eV": 2.28, "film's_bonds_changed": {"broken": {"Si–H": 1}}, "neighbours_Å": "H 1.81, Si 2.62", "guest's_Bader_charge_e": 0.4, "cell's_moment_μB": 1.0, "guest's_Hirshfeld_moment_μB": 0.68, "highest_filled_level": {"over_the_film's_valence_edge_eV": 0.61, "share_on_the_guest": 0.43}, "lowest_empty_level": {"over_the_film's_valence_edge_eV": 2.05, "share_on_the_guest": 0.44}, "atoms_within_3.6_Å_of_the_guest_xyz": "H 0.25 1.20 1.33; Si 2.41 -1.00 0.20; H -0.91 2.23 -1.23; H 2.20 1.66 -0.81; H -1.81 1.02 2.03; H -0.17 -1.88 2.27; H -0.94 -2.96 -0.34; N -0.02 -3.06 -0.77; H 2.07 -0.22 2.40; N -1.88 2.40 -0.98; N 1.98 -2.43 1.14; H -3.37 0.02 -0.28; H -2.68 -2.01 -0.57; H 2.12 0.98 -2.53; N 2.82 -1.42 -1.46; N -2.63 1.52 1.71"}, "cell 2": {"from_its_crystal_eV": 1.37, "film's_bonds_changed": {"broken": {"Si–H": 1, "Si–N": 1}, "made": {"N–H": 1}}, "neighbours_Å": "Si 2.60, Si 2.62", "guest's_Bader_charge_e": -0.01, "cell's_moment_μB": 1.0, "guest's_Hirshfeld_moment_μB": 0.73, "highest_filled_level": {"over_the_film's_valence_edge_eV": 0.98, "share_on_the_guest": 0.6}, "lowest_empty_level": {"over_the_film's_valence_edge_eV": 2.47, "share_on_the_guest": 0.59}, "atoms_within_3.6_Å_of_the_guest_xyz": "Si -0.04 -2.44 -0.90; Si -0.81 1.15 -2.21; H -1.44 1.12 2.20; H 0.38 2.46 1.46; H -0.05 3.17 -1.16; N -0.30 -3.34 0.61; N 1.57 -2.62 -1.65; N -0.41 2.83 -2.04; N 0.68 2.46 2.43; Si -0.46 1.45 3.24; N -2.66 -2.42 -0.13"}, "cell 3": {"from_its_crystal_eV": 2.38, "film's_bonds_changed": {"broken": {"Si–H": 1}}, "neighbours_Å": "H 1.80, Si 2.62", "guest's_Bader_charge_e": 0.37, "cell's_moment_μB": 1.0, "guest's_Hirshfeld_moment_μB": 0.69, "highest_filled_level": {"over_the_film's_valence_edge_eV": 0.86, "share_on_the_guest": 0.48}, "lowest_empty_level": {"over_the_film's_valence_edge_eV": 2.3, "share_on_the_guest": 0.47}, "atoms_within_3.6_Å_of_the_guest_xyz": "H 1.68 0.62 -0.13; H 0.38 2.07 -1.54; Si 1.24 -2.30 -0.01; H -1.08 -0.98 -2.43; H 2.28 0.97 1.69; H -1.90 0.89 2.28; H -2.93 0.91 -0.79; N 0.71 2.94 -1.13; N -2.21 -1.75 1.70; H -1.74 2.77 0.45; N -3.28 0.00 -1.03; N 0.33 -3.22 1.23; H -0.38 1.82 3.01; Si -0.77 -2.52 2.39"}, "cell 4": {"from_its_crystal_eV": 2.02, "film's_bonds_changed": "none", "neighbours_Å": "none (the nearest is H at 2.94)", "guest's_Bader_charge_e": 0.1, "cell's_moment_μB": 3.0, "guest's_Hirshfeld_moment_μB": 2.38, "highest_filled_level": {"over_the_film's_valence_edge_eV": 0.29, "share_on_the_guest": 0.55}, "lowest_empty_level": {"over_the_film's_valence_edge_eV": 2.22, "share_on_the_guest": 0.56}, "atoms_within_3.6_Å_of_the_guest_xyz": "H 0.72 2.71 0.89; H 0.98 2.53 -1.19; H -0.39 -2.78 1.15; H 2.19 -0.38 -2.33; H -2.56 -2.16 -0.26; H 3.37 0.12 0.15; H -0.55 2.42 2.38; N -2.83 -1.97 0.70; H -2.36 -0.50 -2.67"}}}, "+1": {"mean_from_its_crystal_eV": {"r²SCAN": 2.63, "r²SCAN+rVV10": 2.33, "PBEsol": 2.36}, "mean_from_the_free_atom_eV": {"r²SCAN": 0.35, "r²SCAN+rVV10": -0.22, "PBEsol": -0.54, "HSE06": 0.33, "DD-PBE0": 0.32}, "r²SCAN_lowest_sites": {"cell 1": {"from_its_crystal_eV": 2.53, "charge_correction_in_that_eV": 0.21, "film's_bonds_changed": {"broken": {"Si–H": 1}}, "neighbours_Å": "H 1.82, N 2.54, N 2.59, Si 2.73", "guest's_Bader_charge_e": 0.94, "cell's_moment_μB": 0, "lowest_empty_level": {"over_the_film's_valence_edge_eV": 3.27, "share_on_the_guest": 0.34}, "atoms_within_3.6_Å_of_the_guest_xyz": "H 0.26 0.22 1.79; N 1.56 -1.99 0.27; N -2.06 1.57 -0.03; H 0.80 -2.49 0.74; Si -2.17 -1.59 0.45; H -2.16 1.76 0.96; N -0.74 1.94 -2.27; N 0.34 -2.21 -2.29; H 0.88 3.16 -0.15; Si -1.33 2.86 -0.94; H 1.93 1.10 -2.65; H -0.11 2.01 2.82; H 3.03 1.16 1.24; N -0.07 3.48 0.01; Si 1.75 -2.71 -1.34; N -2.82 0.07 -2.14; H -0.67 -0.82 3.39; Si -3.42 0.70 -0.69"}, "cell 2": {"from_its_crystal_eV": 2.97, "charge_correction_in_that_eV": 0.23, "film's_bonds_changed": {"broken": {"Si–H": 1, "Si–N": 1}, "made": {"N–H": 1}}, "neighbours_Å": "Si 2.63, Si 2.69", "guest's_Bader_charge_e": 0.37, "cell's_moment_μB": 0, "lowest_empty_level": {"over_the_film's_valence_edge_eV": 0.6, "share_on_the_guest": 0.6}, "atoms_within_3.6_Å_of_the_guest_xyz": "Si -0.35 -2.46 -0.87; Si -1.07 1.16 -2.18; H -1.65 1.06 2.10; H 0.00 2.68 1.52; N 1.27 -2.55 -1.60; H -0.42 3.21 -1.13; N -0.60 -3.31 0.65; N 0.37 2.49 2.45; N -2.74 0.78 -2.15; N -0.83 2.85 -1.98"}, "cell 3": {"from_its_crystal_eV": 3.14, "charge_correction_in_that_eV": 0.22, "film's_bonds_changed": "none", "neighbours_Å": "H 2.19, H 2.27, N 2.33, N 2.51", "guest's_Bader_charge_e": 0.64, "cell's_moment_μB": 0, "highest_filled_level": {"over_the_film's_valence_edge_eV": 1.09, "share_on_the_guest": 0.51}, "lowest_empty_level": {"over_the_film's_valence_edge_eV": 3.06, "share_on_the_guest": 0.31}, "atoms_within_3.6_Å_of_the_guest_xyz": "H 0.27 0.18 -2.17; H 2.20 -0.05 0.53; N -2.08 0.94 -0.50; N -0.91 -0.78 2.21; H -1.87 1.91 -0.30; Si 2.68 -1.47 0.56; Si 0.57 -1.11 -2.93; H 0.38 -2.36 -2.21; H 1.60 2.82 -0.54; N 1.65 -2.28 1.77; N -3.08 -1.29 0.54; Si -1.56 0.72 2.94; Si 0.55 -1.60 2.95; Si -3.35 0.35 0.61; H -0.63 1.84 2.82; Si -2.26 -1.84 1.92; N 2.54 -2.19 -1.03; Si -2.63 0.89 -2.16; N -2.55 -0.93 -2.28; H -0.72 2.10 -2.82"}, "cell 4": {"from_its_crystal_eV": 1.89, "charge_correction_in_that_eV": 0.22, "film's_bonds_changed": {"broken": {"N–H": 1}}, "neighbours_Å": "H 1.82, N 2.22, N 2.26", "guest's_Bader_charge_e": 1.47, "cell's_moment_μB": 0, "lowest_empty_level": {"over_the_film's_valence_edge_eV": 3.09, "share_on_the_guest": 0.37}, "atoms_within_3.6_Å_of_the_guest_xyz": "H -1.03 -0.87 -1.22; N 1.72 -0.77 -1.18; N 0.31 -1.87 1.23; Si 0.31 -1.30 2.85; N -2.88 1.18 -0.48; H 0.04 2.20 -2.32; N 3.01 0.38 1.04; N 0.39 2.78 -1.55; Si 3.09 -0.88 -0.10; H -1.54 0.67 -2.77; Si 1.27 -3.00 0.26; H -3.34 0.33 -0.15; N -1.29 -0.57 3.17; Si 1.58 -1.95 -2.41; H -1.90 -2.60 -1.34; N 1.49 0.00 3.20"}}}, "+2": {"mean_from_its_crystal_eV": {"r²SCAN": 3.83, "r²SCAN+rVV10": 3.48, "PBEsol": 3.44}, "mean_from_the_free_atom_eV": {"r²SCAN": 1.55, "r²SCAN+rVV10": 0.93, "PBEsol": 0.54, "HSE06": 1.34, "DD-PBE0": 1.29}, "r²SCAN_lowest_sites": {"cell 1": {"from_its_crystal_eV": 4.58, "charge_correction_in_that_eV": 0.9, "film's_bonds_changed": "none", "neighbours_Å": "N 2.45, N 2.55, N 2.60, N 2.70", "guest's_Bader_charge_e": 1.24, "cell's_moment_μB": 1.0, "guest's_Hirshfeld_moment_μB": 0.65, "highest_filled_level": {"over_the_film's_valence_edge_eV": 0.15, "share_on_the_guest": 0.53}, "lowest_empty_level": {"over_the_film's_valence_edge_eV": 1.58, "share_on_the_guest": 0.54}, "atoms_within_3.6_Å_of_the_guest_xyz": "N 0.80 1.27 1.93; N 2.04 1.51 -0.24; N -1.71 -0.51 1.89; N -0.80 -2.56 0.32; H -0.54 1.89 -2.00; H 2.53 0.96 -0.94; N -0.31 1.27 -2.77; H 0.66 0.92 2.87; N -2.05 -1.08 -2.04; N -1.75 2.18 1.32; Si 2.46 1.21 1.48; H -1.01 -2.89 -0.61; Si -2.20 -2.02 1.15; Si -0.17 2.70 1.76; H -1.41 -1.83 -2.30; N 2.84 -0.40 1.88; Si -2.33 1.06 2.42; N 1.98 -2.78 1.00; Si -1.72 0.29 -3.13; Si 1.57 3.15 -0.72"}, "cell 2": {"from_its_crystal_eV": 3.88, "charge_correction_in_that_eV": 0.87, "film's_bonds_changed": "none", "neighbours_Å": "N 2.49, N 2.57, N 2.58", "guest's_Bader_charge_e": 1.24, "cell's_moment_μB": 1.0, "guest's_Hirshfeld_moment_μB": 0.62, "highest_filled_level": {"over_the_film's_valence_edge_eV": 0.47, "share_on_the_guest": 0.51}, "lowest_empty_level": {"over_the_film's_valence_edge_eV": 1.82, "share_on_the_guest": 0.53}, "atoms_within_3.6_Å_of_the_guest_xyz": "N 0.77 2.36 -0.23; N 2.04 -1.36 -0.78; N -2.43 -0.87 0.15; N -2.29 1.70 0.56; H 2.66 -0.61 -1.07; N -0.93 -1.89 2.10; N 2.46 0.76 1.71; N 1.61 0.95 -2.48; Si 1.63 2.26 1.38; N -2.37 0.54 -2.05; Si -3.01 0.31 1.30; Si 1.28 -2.25 -2.14; Si -2.82 -1.04 -1.55; Si -2.61 1.96 -1.15; Si -2.34 -2.32 1.08; N 1.97 -1.98 2.06; H 0.59 2.46 2.41; N 0.33 -3.29 -1.13; H 3.27 0.83 1.07; Si 1.47 2.58 -1.95"}, "cell 3": {"from_its_crystal_eV": 3.79, "charge_correction_in_that_eV": 0.81, "film's_bonds_changed": {"broken": {"Si–N": 2, "N–H": 1}, "made": {"Si–N": 2, "N–H": 1}}, "neighbours_Å": "N 2.23, N 2.66", "guest's_Bader_charge_e": 1.23, "cell's_moment_μB": 1.0, "guest's_Hirshfeld_moment_μB": 0.59, "highest_filled_level": {"over_the_film's_valence_edge_eV": 0.5, "share_on_the_guest": 0.45}, "lowest_empty_level": {"over_the_film's_valence_edge_eV": 1.78, "share_on_the_guest": 0.46}, "atoms_within_3.6_Å_of_the_guest_xyz": "N -1.81 1.01 -0.83; N -2.24 -0.92 1.10; H -0.07 -2.73 0.05; N 2.53 0.23 -1.18; H -2.18 -1.70 0.43; N 0.38 -0.33 -2.79; H 1.44 1.53 1.97; Si -2.81 0.56 0.47; H 1.59 -1.69 2.04; N 1.76 2.24 1.32; Si 1.99 -0.86 -2.45; N 1.09 2.35 -2.00; Si 0.47 -3.14 -1.27; Si 0.35 1.38 -3.28"}, "cell 4": {"from_its_crystal_eV": 3.08, "charge_correction_in_that_eV": 0.95, "film's_bonds_changed": "none", "neighbours_Å": "N 2.20, N 2.60, N 2.79", "guest's_Bader_charge_e": 1.2, "cell's_moment_μB": 1.0, "guest's_Hirshfeld_moment_μB": 0.7, "highest_filled_level": {"over_the_film's_valence_edge_eV": -0.42, "share_on_the_guest": 0.53}, "lowest_empty_level": {"over_the_film's_valence_edge_eV": 1.08, "share_on_the_guest": 0.56}, "atoms_within_3.6_Å_of_the_guest_xyz": "N 1.65 -1.06 -0.99; N 0.15 -2.18 1.41; N 0.33 2.41 -1.36; H -0.04 1.99 -2.22; H -0.81 -2.52 1.38; H -1.59 0.41 -2.59; N -2.94 0.89 -0.31; N 2.97 0.12 1.23; Si 3.03 -1.14 0.09; H -3.39 0.05 0.02; N -1.34 2.97 0.98; Si 0.27 -1.54 3.10; H 2.00 2.57 1.32; Si 1.54 -2.23 -2.25; Si 1.23 -3.31 0.39"}}}, "+3": {"mean_from_its_crystal_eV": {"r²SCAN": 5.58, "r²SCAN+rVV10": 5.17, "PBEsol": 4.87}, "mean_from_the_free_atom_eV": {"r²SCAN": 3.3, "r²SCAN+rVV10": 2.63, "PBEsol": 1.97, "HSE06": 2.91, "DD-PBE0": 2.87}, "r²SCAN_lowest_sites": {"cell 1": {"from_its_crystal_eV": 6.59, "charge_correction_in_that_eV": 2.16, "film's_bonds_changed": "none", "neighbours_Å": "N 2.41, N 2.44, N 2.54, N 2.62, N 2.65", "guest's_Bader_charge_e": 1.74, "cell's_moment_μB": 0, "lowest_empty_level": {"over_the_film's_valence_edge_eV": 0.36, "share_on_the_guest": 0.5}, "atoms_within_3.6_Å_of_the_guest_xyz": "N -1.46 -0.66 1.80; N 1.09 1.12 1.87; N -1.36 1.86 1.07; N -0.46 -2.57 0.23; N 2.25 1.35 -0.35; N -1.78 -1.12 -2.08; H -0.41 1.94 -2.20; H 2.69 0.77 -1.06; H -0.64 -2.88 -0.72; Si 0.15 2.57 1.68; N -0.10 1.20 -2.83; H 0.98 0.80 2.83; Si -1.94 -2.18 1.05; H -1.11 -1.85 -2.32; H -1.95 2.47 0.51; Si 2.74 1.07 1.35; Si -2.06 0.91 2.33; N 0.61 3.43 0.31; Si -0.68 -0.81 3.40; Si -1.49 0.21 -3.24; N 3.10 -0.55 1.73"}, "cell 2": {"from_its_crystal_eV": 5.5, "charge_correction_in_that_eV": 2.03, "film's_bonds_changed": "none", "neighbours_Å": "N 2.40, N 2.47, N 2.51, N 2.72", "guest's_Bader_charge_e": 1.75, "cell's_moment_μB": 0, "lowest_empty_level": {"over_the_film's_valence_edge_eV": 1.03, "share_on_the_guest": 0.51}, "atoms_within_3.6_Å_of_the_guest_xyz": "N 0.50 2.35 0.04; N 1.87 -1.47 -0.67; N 1.10 0.88 -2.08; N 1.99 0.65 1.74; N -2.66 -0.91 0.35; H 2.08 0.62 -1.96; H 2.64 -0.89 -0.98; N -2.44 0.48 -1.80; H 2.79 0.70 1.09; N -2.51 1.67 0.78; Si 1.36 2.30 1.62; N -1.16 -1.91 2.27; Si 1.07 -2.41 -1.99; Si 1.17 2.61 -1.72; N 1.72 -2.05 2.21; N 0.10 -3.36 -0.92; Si -3.03 -1.09 -1.34; N 0.10 -1.48 -3.17; Si -2.83 1.91 -0.93; Si -3.23 0.27 1.50; Si 2.61 -2.34 0.76"}, "cell 3": {"from_its_crystal_eV": 4.82, "charge_correction_in_that_eV": 1.94, "film's_bonds_changed": {"broken": {"Si–N": 2, "N–H": 1}, "made": {"Si–N": 2, "N–H": 1}}, "neighbours_Å": "N 2.20, N 2.54, N 2.57, N 2.61, N 2.71", "guest's_Bader_charge_e": 1.72, "cell's_moment_μB": 0, "lowest_empty_level": {"over_the_film's_valence_edge_eV": 1.34, "share_on_the_guest": 0.4}, "atoms_within_3.6_Å_of_the_guest_xyz": "N -2.04 0.56 -0.59; H -0.14 -2.40 0.14; N 2.33 -0.28 -0.97; N 0.80 1.79 -1.67; N 0.16 -0.83 -2.47; N 1.47 1.71 1.51; H 1.23 1.19 2.36; Si -3.01 0.03 0.73; N -2.46 -1.41 1.42; Si 0.09 0.86 -3.05; Si 1.80 -1.39 -2.24; H -2.23 -2.20 0.82; Si 2.52 1.40 -1.55; H 1.39 -2.15 2.33; Si 0.31 3.13 1.52; Si 0.21 -3.41 -0.92; Si -2.63 1.24 -2.08"}, "cell 4": {"from_its_crystal_eV": 5.4, "charge_correction_in_that_eV": 2.16, "film's_bonds_changed": "none", "neighbours_Å": "N 2.19, N 2.46, N 2.54", "guest's_Bader_charge_e": 1.72, "cell's_moment_μB": 0, "lowest_empty_level": {"over_the_film's_valence_edge_eV": 0.39, "share_on_the_guest": 0.49}, "atoms_within_3.6_Å_of_the_guest_xyz": "N 1.18 -1.22 -1.38; N 2.34 -0.04 0.76; N -0.26 -2.31 1.00; N -0.04 2.21 -1.71; Si 2.61 -1.36 -0.35; H -1.25 -2.55 0.91; H 1.59 2.44 0.87; H -0.40 1.70 -2.52; N 0.98 -0.48 2.94; Si 2.75 1.66 0.35; Si -0.18 -1.78 2.74; N -1.73 2.76 0.57; N -3.27 0.66 -0.75; N -0.98 1.55 2.96; Si 0.78 -3.50 -0.02"}}}}, "charges_with_no_value": {"+4": "In r²SCAN a hole lies in the film, or in a new bond between its anions, in most or all of the cells."}, "doubts": ["Some of these results are doubtful; see the notes after them."], "notes_on_the_results": {"doubts": ["No lower charge than the stablest was tried.", "At charge −1 in cell 4, the guest binds to or undoes a flaw of the cell's own (N with 2 bonds, N with 4 bonds), which may hold some of the charge, and may be rarer in a real film.", "At charge −1, the cells' sites rank quite differently in PBEsol than in r²SCAN, so the mean there is probably too high, and its levels unsure.", "At charge 0, the cells' sites rank quite differently in PBEsol than in r²SCAN, so the mean there is probably too high, and its levels unsure.", "At charge +1 in cell 4, the guest binds to or undoes a flaw of the cell's own (N with 2 bonds), which may hold some of the charge, and may be rarer in a real film.", "At charge +2 in cell 4, the guest binds to or undoes a flaw of the cell's own (N with 2 bonds), which may hold some of the charge, and may be rarer in a real film.", "At charge +3 in cell 4, the guest binds to or undoes a flaw of the cell's own (N with 2 bonds), which may hold some of the charge, and may be rarer in a real film."]}, "run_times": ["the guest's starting places, by geometry alone, 4 runs: 15 s each on 4 vCPUs (Intel Xeon).", "relaxations with a learned potential, and not DFT, 48 runs (133 atoms): 4 to 38 s each on one shared H100.", "relaxations at each charge, in r²SCAN at the searches' cutoff, in our DFT code, 4 runs (133 atoms): 1,998 to 2,803 s each on 8 vCPUs (AMD EPYC).", "single points in r²SCAN, then r²SCAN+rVV10, then PBEsol, with the search for lower states, in our DFT code, 24 runs (132 to 133 atoms): 40 to 845 s each on 8 vCPUs (AMD EPYC, Intel Xeon).", "single points in HSE06, then DD-PBE0, with the search for lower states, in our DFT code, 4 runs (132 atoms): 13 to 18 s each on one H200.", "single points in HSE06, then DD-PBE0, with the search for lower states, in our DFT code, 20 runs (133 atoms): 14 to 36 s each on one H100.", "relaxations of the film with the guest taken out, in r²SCAN at the searches' cutoff, in our DFT code, 4 runs (132 atoms): 353 to 1,014 s each on 4 vCPUs (AMD EPYC 9755, Intel Xeon).", "single points in r²SCAN, with the search for lower states, in our DFT code, 4 runs (132 atoms): 47 to 560 s each on 8 vCPUs (AMD EPYC, Intel Xeon).", "the free atom in r²SCAN, in our DFT code (1 atoms): 50 s on 8 vCPUs (AMD EPYC).", "the free atom in r²SCAN+rVV10, in our DFT code (1 atoms): 84 s on 8 vCPUs (AMD EPYC).", "the free atom in PBEsol, in our DFT code (1 atoms): 26 s on 8 vCPUs (AMD EPYC).", "the free atom in HSE06, in our DFT code (1 atoms): 40 s on 8 vCPUs (AMD EPYC).", "the free atom in DD-PBE0, in our DFT code (1 atoms): 37 s on 8 vCPUs (AMD EPYC).", "the guest's own crystal, relaxed in r²SCAN, in our DFT code (2 atoms): 26 s on 8 vCPUs (AMD EPYC).", "the guest's own crystal, relaxed in r²SCAN+rVV10, in our DFT code (2 atoms): 35 s on 8 vCPUs (AMD EPYC).", "the guest's own crystal, relaxed in PBEsol, in our DFT code (2 atoms): 16 s on 8 vCPUs (AMD EPYC)."]}